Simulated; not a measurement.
{"step": "Ir(C2H4)2(acac)* → Ir(C2H4)2* + acac*", "covered_by": "C2H5*, 8 in the cell, or 5.0 a nm²", "abbreviations": {"acac": "acetylacetonate, C5H7O2"}, "face": "Ir(111)", "about": "Part of a network of reactions for the thermal atomic layer deposition of Ir on itself. The slab was cut from the crystal at rev-vdW-DF2's lattice (a = 3.859 Å), and is 11.1 Å thick, with its lowest 67% of atoms held. In rev-vdW-DF2's tests of this slab with Cl, CO and an adatom, a finer k-mesh than the energies' moved an energy of adsorption by up to 0.02 eV (1.0%), a wider cell (where the site was the same) by 0.05 eV (2.3%), and more held layers by 0.06 eV (2.9%), where the percentages are of those energies' mean size.", "method": "Plane-wave PAW DFT in our DFT code. rev-vdW-DF2 made the structures and vibrations, from starts that learned potentials proposed, and r²SCAN+rVV10, optB88-vdW and RPBE are single points on those structures. optB88-vdW is close kin to rev-vdW-DF2, so their agreement shows little. RPBE has no dispersion, so it binds large fragments too weakly, to the slab and to each other. A star marks what is adsorbed. Energies are electronic, with no zero-point energy unless they say so. PET-MAD ran with D3 dispersion. The slab is Ir150, with its lowest 100 atoms held, in a cell of 1.61 nm² by 32.5 Å, with a dipole correction. Its k-mesh is 2×2 shifted for structures and 3×3 shifted for energies, which are extrapolated from a Gaussian smearing of 0.2 eV. Each energy had a search for lower electronic states. rev-vdW-DF2's also tested for a magnet, and the other methods have spin only where it found one. In a bond or a structure the slab's atoms are marked (s) and the layer's (l), and z is from the slab's highest atom under the layer alone. Atoms count as bonded within 1.22 times the sum of their covalent radii plus 0.1 Å, and hollows of different stacking aren't told apart. Wavenumbers are with the slab held still, so by the reduced mass the stretch of a bond to one of its atoms is too low, by up to about half where that atom is much the lighter. The layer is held still too, so the stretch of a heavy atom's bond to one of its light atoms can be several times too low. The layer's copies are spectators, and whatever the equation names is added to them. Every structure has that same count, which stay whole on the slab but are arranged anew, and its energy is taken against the layer alone, as its own search arranged it, which needn't be the lowest way. What is added can squeeze the spectators into the rest of a small cell, which can cost more than on a wide face at this coverage. Only a metal atom that is added, bare or in a complex, may bond to spectators, and not if one of its ligands is their like. Any other bond to one counts as another species, and so as another step. Whether such a layer would form, or last at a process's temperature, isn't tested here. Each reactant and product is at its lowest found, in a cell of its own with the whole layer. But Ir(C2H4)2(acac)* was sought by landing the free molecule, so a lower form may lie behind a barrier. A path may pass through such a form, and the values still count from the given one.", "the_layer_alone_in_rev-vdW-DF2": {"copies_by_their_bonds": {"C to 1 Ir": 8}}, "search": "The learned potential PET-MAD began 32 scans, tried tops in 160 further arrangements of the spectators, and refined the lowest. DFT tried 2 of its lowest paths, and a lower one may exist. Moves between sites, of the spectators too, are taken to be faster than the step.", "known_errors": ["Against 15 barriers of small molecules on Ru, Rh, Ir and NiAl, derived from measurements (three are those of functionals that match molecular beams, one of them RPBE), the mean absolute error was 0.41 eV (46% of the mean size) in rev-vdW-DF2, 0.50 (55%) in r²SCAN+rVV10, 0.35 (39%) in optB88-vdW and 0.16 (18%) in RPBE. On average rev-vdW-DF2 put the 7 from the gas 0.56 eV (77%) too low, the 5 splittings on the surface 0.29 eV (31%) too low and the 3 recombinations 0.28 eV (22%) too high. In rev-vdW-DF2, 29 differences between them of over 0.2 eV (0.87 on average) were 58% off, and 86% had the right sign. So rev-vdW-DF2 missed our pass mark (0.2 eV and 25%, with differences under 50% off and 85% right in sign). RPBE met it. Trends between faces are barely tested. No measured case had a halogen, a precursor or a large ligand, or was on Mo or a silicide.", "In all 26 whole reactions that were checked against tabulated enthalpies (of metal halides, carbonyls and RuO₄), all four methods put the way from the gaseous precursor to the film too far uphill, by a mean 1.6 to 1.9 eV a molecule (47% to 57% of the mean size). Their spread doesn't show this error, and how it's shared among the steps is unknown.", "That check is of clean faces. Among spectators only two values were checked, water's binding among O on Ru and CO's barrier to burning among O on Rh (with 0.44 of a layer, against the measured 0.5), and the mean absolute error was 0.18 eV (20% of the mean size) in rev-vdW-DF2, 0.33 (37%) in r²SCAN+rVV10, 0.18 (21%) in optB88-vdW and 0.27 (30%) in RPBE. These are too few for a pass.", "A lower arrangement may exist. A fragment that is no step's reactant has seldom had such a start.", "Of 161 random states and tops on covered faces, a search twice as long from another seed found one lower by over 0.1 eV for 29 (18%), by 1.12 eV at most, and only a higher one for 25. It found one for 1 of the 2 that had none.", "In 14 random cases with no spin in the narrower cells, VASP's r²SCAN+rVV10 gave the saddles' heights over their two ends within 0.008 eV of this program's on average (1.0% of their mean size), and 0.04 eV at worst."], "outcome": "The top is a saddle that was converged on DFT's forces, with a negative curvature along its mode. DFT relaxations from its two sides gave the structures before and after it. Those could stop at 0.05 eV/Å, so either may be a shelf and no true minimum. It's the highest point of a path of several stages, not all of which DFT followed. The reactants are still whole on both sides of this saddle, so it only changes how they're bound. A further search went on from there towards the products, and its top lies 1.61 eV lower in rev-vdW-DF2.", "top_above_the_reactants_eV": {"covered": {"rev-vdW-DF2": 2.82, "r²SCAN+rVV10": 2.55, "optB88-vdW": 2.98, "RPBE": 5.21, "range": "2.66 eV, 78% of their mean size (0.43 eV without RPBE)"}, "clean": {"rev-vdW-DF2": 0.44, "r²SCAN+rVV10": 0.47, "optB88-vdW": 0.46, "RPBE": 0.32}}, "top_above_the_free_molecule_eV": {"covered": {"rev-vdW-DF2": 2.04, "r²SCAN+rVV10": 1.65, "optB88-vdW": 1.93, "RPBE": 5.67, "range": "4.02 eV, 142% of their mean size (0.39 eV without RPBE)", "signs": "agree"}, "clean": {"rev-vdW-DF2": -2.04, "r²SCAN+rVV10": -2.59, "optB88-vdW": -2.02, "RPBE": 0.65}}, "rise_of_the_top_from_the_clean_face_eV": {"rev-vdW-DF2": 4.08, "r²SCAN+rVV10": 4.24, "optB88-vdW": 3.95, "RPBE": 5.03, "range": "1.08 eV, 25% of their mean size (0.29 eV without RPBE)", "signs": "agree"}, "rates": {"about": "By transition-state theory, at kT/h over the highest in free energy of the top and the two sides, with no tunnelling, diffusion or count of equivalent paths. Where two fragments meet, a constant is per site, and is to be multiplied by both coverages. The adsorbate's atoms vibrate harmonically on a rigid slab, with imaginary modes and those under 50 cm⁻¹ raised to that, which understates the entropy of what is loosely bound. They leave out the layer's own vibrations and the entropy of its arrangements. The products apart have no energy here, so no rise to them is counted.", "°C": [200, 300, 400], "forward": {"rev-vdW-DF2_zero_point_change_to_the_top_eV": -0.02, "rev-vdW-DF2_prefactor_over_the_top_at_300_°C_per_s": "1.6e+11", "log10_rate_constant_per_s": {"rev-vdW-DF2": [-18.6, -13.4, -9.7], "r²SCAN+rVV10": [-15.7, -11.0, -7.7], "optB88-vdW": [-20.3, -14.8, -10.9], "RPBE": [-44.0, -34.4, -27.6], "range": [28.3, 23.4, 19.9], "range_without_RPBE": [4.6, 3.8, 3.2]}}, "from_the_gas": {"about": "Of an ideal gas that is trapped at every collision, and then either leaves or takes this step, on 15 sites a nm². It assumes a free way to where the path begins, which may be a ready hole in the layer, so the real chance may be orders of magnitude lower.", "collisions_per_site_and_s_at_10_Pa": [4300.0, 3900.0, 3600.0], "log10_chance_per_collision_if_the_way_in_is_free": {"rev-vdW-DF2": [-29.1, -25.1, -22.3], "r²SCAN+rVV10": [-24.9, -21.7, -19.4], "optB88-vdW": [-27.9, -24.2, -21.5], "RPBE": [-67.8, -57.0, -49.5], "range": [42.9, 35.3, 30.1], "range_without_RPBE": [4.2, 3.4, 2.9]}}}, "in_rev-vdW-DF2": {"apart": {"Ir(C2H4)2(acac)*": "it lies clear of the slab"}, "along_the_path": {"before": {"eV_against_the_top_on_the_structures_mesh": -2.08, "parting_Ir1–O27_Å": 2.04, "bonded": "it lies clear of the slab"}, "top": {"eV_against_the_top_on_the_structures_mesh": 0.0, "parting_Ir1–O27_Å": 2.23, "bonded": "Ir to 3 Ir"}, "after": {"eV_against_the_top_on_the_structures_mesh": -1.2, "parting_Ir1–O27_Å": 2.27, "bonded": "Ir to 3 Ir"}}, "at_the_top": {"bonds_to_the_slab_Å": {"Ir1–Ir(s)": [2.72, 2.86, 3.02]}, "own_bonds_Å": {"Ir1–C2": 2.15, "Ir1–C5": 2.19, "C2–C5": 1.41, "Ir1–C8": 2.23, "Ir1–C11": 2.12, "C8–C11": 1.42, "C14–C18": 1.52, "C18–O19": 1.26, "C18–C20": 1.42, "C20–C22": 1.4, "C22–C23": 1.51, "Ir1–O27": 2.23, "C22–O27": 1.29}, "bader_charge_e": -0.07, "bader_charges_e": {"Ir1": 0.56, "C2": -0.08, "C5": -0.06, "C8": -0.08, "C11": -0.1, "C14": -0.01, "C18": 0.82, "O19": -1.11, "C20": -0.08, "C22": 0.74, "C23": 0.01, "O27": -1.09}, "work_function_eV": {"the_layer_alone": 4.59, "with_it": 4.07}, "wavenumbers_cm-1": "82i 35 56 70 81 97 100 114 124 128 144 152 176 180 202 224 230 252 296 321 364 366 400 411 459 507 512 547 623 639 756 759 766 773 838 870 892 909 913 956 965 988 993 998 1001 1005 1008 1172 1173 1182 1195 1215 1223 1327 1338 1379 1385 1392 1411 1420 1424 1436 1455 1464 1490 1552 2931 2948 2999 2999 3005 3007 3036 3039 3071 3080 3088 3107 3126 3139 3178", "to_the_nearest_spectators_Å": ["H12–H(l) 1.73", "H4–H(l) 1.74", "H12–H(l) 1.89"], "structure_Å": "Ir1 0.00 0.00 2.30; C2 1.02 -1.85 2.69; H3 0.79 -2.71 2.05; H4 2.07 -1.58 2.74; C5 0.21 -1.56 3.81; H6 0.65 -1.16 4.72; H7 -0.70 -2.15 3.95; C8 -1.56 0.27 3.87; H9 -1.70 1.32 4.10; H10 -1.51 -0.37 4.75; C11 -2.08 -0.21 2.64; H12 -2.38 -1.24 2.52; H13 -2.69 0.48 2.05; C14 -0.97 3.88 4.88; H15 -1.53 4.45 4.14; H16 -0.42 4.55 5.55; H17 -1.70 3.33 5.51; C18 -0.06 2.86 4.21; O19 -0.24 2.60 2.99; C20 0.91 2.24 5.04; H21 1.00 2.61 6.06; C22 1.77 1.21 4.65; C23 2.87 0.79 5.61; H24 2.99 -0.30 5.59; H25 3.82 1.23 5.29; H26 2.67 1.12 6.63; O27 1.76 0.58 3.54; Ir(s) -1.60 0.84 -0.13; Ir(s) -0.30 -1.50 -0.12; Ir(s) 1.09 0.80 -0.06; H(l) -1.63 -2.79 2.34; H(l) 3.71 -1.36 2.19; H(l) -3.93 -2.29 2.80"}}, "notes": ["Ir(C2H4)2(acac)* is bound differently on the clean face (Ir to 3 Ir; C to 1 Ir (×2); O to 1 Ir), so the two faces' values are of unlike states.", "In RPBE the reactant lies above the free molecule at this structure, so barriers and rates from that state mean little there."], "doubts": ["Some of these results are doubtful; see the notes after them."], "notes_on_the_results": {"doubts": ["On PET-MAD 23 of 112 starts of Ir(C2H4)2(acac)* on the clean face broke up, so it may split as it lands. Its state is only the lowest that stayed whole."]}, "run_times": ["a search for a fragment's layers with the learned potential PET-MAD (262 atoms): 10,130 s on 16 vCPUs (Intel Xeon).", "anneals by molecular dynamics, and relaxations with a learned potential, and not DFT (206 atoms): 60 s on one shared H100.", "relaxations with a learned potential, and not DFT (206 atoms): 1 s on one shared H100.", "rev-vdW-DF2 relaxation of a slab in our DFT code, 4 runs (206 atoms): 205 to 433 s each on 16 vCPUs (AMD EPYC, Intel Xeon).", "rev-vdW-DF2 single point on a slab in our DFT code, with a search for lower electronic states, 3 runs (206 to 233 atoms): 753 to 1,557 s each on 32 vCPUs (AMD EPYC, Intel Xeon).", "a search for a fragment's poses with the learned potential PET-MAD (177 atoms): 3,212 s on 16 vCPUs (AMD EPYC).", "a search for a step's saddles with the learned potential PET-MAD, 3 runs (177 to 233 atoms): 5,552 to 11,315 s each on 16 vCPUs (AMD EPYC, Intel Xeon).", "a search for a fragment's poses among spectators with the learned potential PET-MAD (233 atoms): 4,089 s on 16 vCPUs (Intel Xeon).", "rev-vdW-DF2 search for a saddle and its ends in our DFT code, with the learned potential PET-MAD choosing the steps, 2 runs (233 atoms): 1,016 to 4,604 s each on 32 vCPUs (AMD EPYC, Intel Xeon).", "r²SCAN+rVV10 single point on a slab in our DFT code, with a search for lower electronic states, 2 runs (206 to 233 atoms): 415 to 491 s each on 32 vCPUs (AMD EPYC).", "optB88-vdW single point on a slab in our DFT code, with a search for lower electronic states, 2 runs (206 to 233 atoms): 143 to 223 s each on 32 vCPUs (AMD EPYC).", "RPBE single point on a slab in our DFT code, with a search for lower electronic states, 2 runs (206 to 233 atoms): 106 to 228 s each on 32 vCPUs (AMD EPYC, Intel Xeon).", "rev-vdW-DF2 single point on a slab in our DFT code, with a search for lower electronic states (206 atoms): 124 s on 16 vCPUs (AMD EPYC).", "rev-vdW-DF2 force constants of an adsorbate by finite differences in our DFT code, 5 runs (233 atoms): 1,641 to 2,964 s each on 16 vCPUs (AMD EPYC, Intel Xeon)."]}